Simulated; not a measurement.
{"formula": "CaZr3Rh4", "space_group": "R-3m", "property": "optical response and colour of a metal", "method": {"name": "r²SCAN", "program": "dft", "known_error": "In our tests on 21 metals, its reflectance near 633 nm missed the measured one by 4 percentage points in the median, but by 19 to 28 in copper, TiN and AuAl₂, and in an earlier test by 38 in VN."}, "notes": ["The spectrum is that of independent particles, without local fields or spin–orbit coupling. The free electrons' damping isn't calculated, but taken as 0.1 eV. The transitions between bands are smeared by 0.1 eV, and their lifetimes, which would smooth peaks and dips, are left out.", "A reflectance is a flat surface's at normal incidence, and the colour is that of its mirror reflection in daylight. They and ε are means over polarisations. The film is free-standing and has that mean ε, and the sunlight is AM1.5G. The sphere is far smaller than the wavelength, and a value for a range is a mean over photon energy. The dip is the lowest clear local minimum from 390 to 750 nm, and its place is only rough.", "The lowest plasmon is taken as the first energy at which ε₁ rises through zero with an ε₂ under 2, or under 5 if that zero is sharp. The strongest peak of energy loss can lie far higher. Over 8 eV ε₁ often grazes zero, so the plasmon can be many eV wide, and another zero could have counted. Its energy hasn't been tested against measurement."], "structure": {"cell": {"a": 4.649, "c": 23.433}, "sites": [["Ca", "3a", 0, 0, 0], ["Zr", "3b", 0, 0, 0.5], ["Zr", "6c", 0, 0, 0.2507], ["Rh", "6c", 0, 0, 0.1322], ["Rh", "6c", 0, 0, 0.3867]], "relaxed_in": "r²SCAN", "starting_structure": "a calculated one from the Alexandria database"}, "values": {"unscreened_plasma_energy_of_free_electrons_eV": 4.48, "least_unscreened_plasma_energy_over_polarisations_eV": 4.04, "polarisation_of_plasmon_and_onset": "across c", "lowest_plasmon_eV": 11.44, "interband_onset_eV": null, "reflectance_percent": {"450 nm": 39, "550 nm": 44, "633 nm": 49, "650 nm": 49}, "permittivity_at_633_nm": {"ε1": 0.0, "ε2": 15}, "dip_in_reflectance": {"wavelength_nm": 440, "reflectance_percent": 38}, "interband_ε2": {"0.5 eV": 59, "0.75 eV": 34, "1 eV": 27, "1.25 eV": 22, "1.5 eV": 18, "2 eV": 14, "3 eV": 12, "5 eV": 11}, "plasmonic_quality_−ε1/ε2_at_633_nm": 0.0, "colour_CIELAB": {"L*": 72, "a*": 3, "b*": 6, "C*": 6}, "sunlight_absorbed_by_an_opaque_piece_percent": 45, "daylight_through_a_10_nm_film_percent": 33, "width_of_hyperbolic_range_eV": 0.0, "absorption_of_a_small_sphere_in_water_um2_per_um3": {"400 to 700 nm": 16, "700 to 1350 nm": 6.8}, "mean_interband_ε2_from_800_to_2500_nm": 30}, "ground_state": {"method": "r²SCAN", "program": "dft", "energy_above_hull_meV_per_atom": 61, "magnetic_order": "none"}, "notes_on_the_results": {"notes": ["The free electrons' plasma energy is 4.48 eV (4.7 across c and 4.0 along c). The plasmon is given for light polarised across c, where the crystal conducts best. That polarisation's ε₁ first rises through zero at 1.90 eV, but with an ε₂ of 15 that is too damped to count as a plasmon. The lowest zero that is sharp, or has little loss, is the plasmon at 11.44 eV.", "Up to 8 eV, the mean ε₂ of the transitions between bands has a local peak of 18 at 3.9 eV. For light polarised across c, the ε₂ of the transitions between bands is already over 1 at 0.3 eV, the lowest energy that is looked at, so no onset is given. A clear window, in which it stays under 1 just above the plasmon, is looked for only where the plasmon lies under 5 eV.", "At 633 nm, by axis, ε is 0.49 + 14i across c and −0.99 + 16i along c. Depending on the polarisation, it reflects 48% across c and 51% along c, a contrast of 3 points.", "The absorption of a small sphere of it in water has no strong, clear peak between 0.5 and 5 eV, but rises to 48 μm² per μm³ by 5 eV. The sphere's plasmon needs ε₁ near −3.5 and a small ε₂.", "From 1.91 eV to 2.23 eV, ε₁ is negative for one polarisation and positive for another, and that is the widest of several such stretches. But to count as hyperbolic it has to be larger in size than ε₂ in both, and no such range is 0.05 eV wide. Within that stretch it comes nearest at 2.09 eV, where ε is 1.2 + 14i across c and −1.2 + 14i along c."]}, "run_times": {"this_property": ["r²SCAN single point with independent-particle optics (8 atoms, 500 k-points, 142 bands, k·p interpolation between the k-points): 69 s on 4 vCPUs (AMD EPYC)."]}}